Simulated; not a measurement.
{"material": "PtAl₂ on GaN(000-1)", "family": "contacts to nitride semiconductors", "design": {"semiconductor": "GaN", "face": "(000-1)", "contact": "PtAl2"}, "name": "PtAl₂ on GaN(000-1)", "semiconductor": "GaN", "semiconductor_face": "(000-1)", "contact": "PtAl2", "contact_structure": "relaxed from COD 9009032", "contact_space_group": "Fm-3m", "spin": "none, so any magnetic order is left out", "terminating_element": null, "segregated_element": null, "method": "Periodic cells of alternating semiconductor and contact, each with two interfaces and its own orientation of the contact, which takes the strain. The learned potential PET-MAD chose each cell's endings and arrangement. Our DFT code then relaxed all but the semiconductor's middle in r²SCAN (PAW, 480 eV). A barrier joins r²SCAN's Fermi level to the bulk's HSE06 band edges through the electrostatic potential in that middle, with spin–orbit coupling in the valence edge. It is the named face's, and the interface energy is the mean of that face's and the opposite one's. The interface energy is against the bulk semiconductor and the strained contact, whose strain energy is the learned potential's, at the chemical potentials given, which are in the middle of any range that is left free, and against the pure element for any added atoms. That with no reservoir has each cell at the potentials that favour it least, of those that the two crystals allow. A relaxation has settled once its forces are under 0.12 eV/Å and the next step promises under 0.03 eV, or once they are under 0.35 eV/Å and two steps have gained under 0.03 eV.", "check_against_measurements": {"summary": "This method failed its comparison with measurements on such contacts. Against published electron barriers of 13 contacts on GaN and AlN, it was 1.16 eV off (root mean square), though studies of n-type and p-type layers differ by more than that among themselves. Within one study, the difference between two contacts was 1.00 eV off, which is worse than the 0.42 eV of predicting none. AlGaN₂, BN, most compounds and interface energies are unchecked. That comparison came before the search was made to favour stoichiometric faces, and a rerun of most of its cases was still worse than predicting none. The calculated gaps of GaN and AlN are 3.15 and 5.61 eV, against a measured 3.43 (Liu et al., MRS Proceedings) and 6.02 (Physical Review B 82, 075208, 2010). So these values are this method's, and aren't known to be a real contact's.", "properties": {}}, "notes": ["with one cell, the barrier is that of the arrangement found, and another search could give a different one", "on this polar face the barrier is rough, as the potential's slope in the semiconductor's middle is followed in a straight line to the face", "every interface is clean and at 0 K; the search lets the outer 3 to 4 Å of each crystal mix, which for a reactive metal can take up most or all of the contact, as that may be only 11 Å thick", "the search is short and can miss the lowest arrangement, and the barriers have no image lowering or band bending", "the k-mesh is shifted to leave out the zone's centre, so states at a band's very edge aren't sampled; a negative barrier means that the Fermi level lies in the band, and its size is rough", "VASP supplied the band edges' small steps from the k-mesh to the true extrema, and the spin–orbit shift", "in choosing the cells, any more or less N than a stoichiometric face has was priced at whichever end of the semiconductor's range of chemical potentials favours it least", "the search could add or remove outer atoms, so the element that meets the contact needn't be the one that usually ends this face"], "caution": "Some of these results are doubtful; see the notes after them.", "electron_barrier_eV": 0.77, "hole_barrier_eV": 2.39, "hse06_band_gap_eV": 3.15, "interface_energy_J_per_m2": 0.47, "interface_energy_with_no_reservoir_J_per_m2": 1.55, "values_are": "means over the cells", "cells_without_a_result": 0, "barrier_standard_error_eV": 0.27, "barrier_standard_error_is": "from the 0.27 eV by which such a contact's cells usually scatter", "chemical_potentials_against_the_elements_eV": {"Ga": -0.65, "N": -0.65, "Pt": -1.45, "Al": -0.73}, "cells": [{"contact_face": "(111)", "contact_strains_percent": [1.0, 1.0], "area_angstrom2": 61.6, "formula": "Al31Ga58N63Pt12", "electron_barrier_eV": 0.77, "hole_barrier_eV": 2.39, "interface_energy_J_per_m2": 0.47, "rough_electron_barrier_at_the_opposite_face_eV": 0.85, "k_mesh": [4, 4, 1], "largest_force_eV_per_angstrom": 0.091, "relaxation_settled": true, "thickest_mixed_layer_angstrom": 0.8, "contact_atoms": 43, "contact_atoms_over_3.6_angstrom_from_the_semiconductors": 21, "structure_from_the_learned_potential": {"lattice_angstrom": [[6.377, 5.523, 0.0], [-7.971, 2.761, 0.0], [-1.762, 1.251, 33.513]], "species": ["Pt", "Pt", "Pt", "Pt", "Al", "Al", "Al", "Al", "Ga", "Al", "N", "N", "Ga", "Ga", "N", "N", "Al", "N", "N", "Ga", "N", "Al", "N", "Ga", "Ga", "Ga", "Ga", "N", "N", "Ga", "N", "Ga", "N", "N", "N", "Ga", "Ga", "Ga", "Ga", "Ga", "Ga", "Ga", "Ga", "N", "N", "N", "N", "N", "N", "N", "Ga", "Ga", "Ga", "Ga", "Ga", "Ga", "Ga", "N", "N", "N", "N", "N", "N", "N", "Ga", "Ga", "Ga", "Ga", "Ga", "Ga", "Ga", "N", "N", "N", "N", "N", "N", "N", "Ga", "Ga", "Ga", "Ga", "Ga", "Ga", "Ga", "N", "N", "N", "N", "N", "N", "N", "Ga", "Ga", "Ga", "Ga", "Ga", "Ga", "Ga", "N", "N", "N", "N", "N", "N", "N", "Ga", "Ga", "Ga", "Ga", "Ga", "Ga", "Ga", "N", "N", "N", "N", "N", "N", "N", "Ga", "Ga", "Ga", "Ga", "Al", "Ga", "N", "N", "N", "N", "N", "N", "N", "Al", "Al", "Al", "Al", "Al", "Al", "Al", "Pt", "Pt", "Pt", "Pt", "Al", "Al", "Al", "Al", "Al", "Al", "Al", "Al", "Pt", "Pt", "Pt", "Pt", "Al", "Al", "Al", "Al", "Al", "Al", "Al", "Al"], "cartesian_positions_angstrom": [[-0.022, 1.079, -13.214], [-0.742, 5.224, -13.688], [3.167, 3.827, -12.904], [-3.996, 2.452, -13.553], [-3.082, 4.657, -13.077], [-6.34, 1.952, -13.158], [0.673, 3.441, -12.938], [-2.428, 0.727, -12.918], [-4.708, 2.712, -10.876], [-0.089, 5.512, -10.777], [-1.639, 0.902, -10.042], [0.038, 3.674, -10.153], [-3.271, 5.625, -10.653], [6.404, 5.601, -10.805], [-6.296, 3.715, -10.098], [1.501, 6.38, -10.134], [-1.561, 2.73, -10.352], [-3.136, 3.69, -10.113], [-1.596, 6.465, -10.121], [3.11, 5.386, -10.635], [3.152, 3.644, -9.808], [1.698, 2.762, -10.554], [-1.585, 2.763, -7.549], [-3.215, 3.698, -8.096], [1.579, 6.445, -8.143], [-1.592, 6.449, -8.131], [-6.361, 3.663, -8.127], [6.391, 5.512, -7.481], [1.575, 2.728, -7.432], [3.189, 3.675, -7.922], [3.16, 5.542, -7.431], [-1.601, 0.87, -8.058], [-4.778, 2.749, -7.487], [-0.002, 5.53, -7.488], [-3.157, 5.514, -7.441], [0.04, 3.701, -8.056], [-4.784, 2.759, -5.512], [-3.172, 5.516, -5.48], [-1.593, 2.762, -5.527], [0.001, 5.532, -5.509], [0.007, -0.008, -5.508], [1.586, 2.746, -5.473], [3.176, 5.537, -5.474], [-6.376, 3.67, -4.875], [3.189, 3.68, -4.884], [-3.185, 3.669, -4.888], [-1.587, 6.441, -4.874], [-1.59, 0.922, -4.892], [-0.008, 3.688, -4.888], [1.583, 6.449, -4.874], [-6.377, 3.682, -2.917], [3.188, 3.682, -2.917], [-3.188, 3.682, -2.917], [-1.594, 6.443, -2.917], [-1.594, 0.92, -2.917], [0.0, 3.682, -2.917], [1.594, 6.443, -2.917], [-4.783, 2.761, -2.277], [-3.188, 5.522, -2.277], [-1.594, 2.761, -2.277], [0.0, 5.522, -2.277], [0.0, 0.0, -2.277], [1.594, 2.761, -2.277], [3.188, 5.522, -2.277], [-4.783, 2.761, -0.32], [-3.188, 5.522, -0.32], [-1.594, 2.761, -0.32], [0.0, 5.522, -0.32], [0.0, 0.0, -0.32], [1.594, 2.761, -0.32], [3.188, 5.522, -0.32], [-6.377, 3.682, 0.32], [3.188, 3.682, 0.32], [-3.188, 3.682, 0.32], [-1.594, 6.443, 0.32], [-1.594, 0.92, 0.32], [0.0, 3.682, 0.32], [1.594, 6.443, 0.32], [-6.377, 3.682, 2.277], [3.188, 3.682, 2.277], [-3.188, 3.682, 2.277], [-1.594, 6.443, 2.277], [-1.594, 0.92, 2.277], [0.0, 3.682, 2.277], [1.594, 6.443, 2.277], [-4.783, 2.761, 2.917], [-3.188, 5.522, 2.917], [-1.594, 2.761, 2.917], [0.0, 5.522, 2.917], [0.0, 0.0, 2.917], [1.594, 2.761, 2.917], [3.188, 5.522, 2.917], [-4.784, 2.759, 4.866], [-3.187, 5.539, 4.86], [-1.583, 2.75, 4.862], [0.003, 5.515, 4.859], [-0.006, 0.01, 4.856], [1.595, 2.773, 4.856], [3.198, 5.522, 4.859], [-6.39, 3.694, 5.498], [3.181, 3.69, 5.537], [-3.174, 3.692, 5.475], [-1.584, 6.457, 5.505], [-1.596, 0.912, 5.565], [0.001, 3.675, 5.533], [1.602, 6.426, 5.506], [1.608, 6.392, 7.434], [-6.402, 3.71, 7.423], [-1.562, 6.477, 7.431], [-3.148, 3.705, 7.393], [-1.61, 0.913, 7.526], [3.155, 3.71, 7.48], [-0.015, 3.659, 7.477], [-4.775, 2.761, 7.898], [-0.006, 5.511, 8.1], [3.181, 5.519, 8.266], [0.026, 0.009, 8.184], [-3.184, 5.569, 8.029], [1.586, 2.747, 8.19], [-1.618, 2.763, 8.154], [-4.693, 2.733, 9.739], [-0.007, 5.452, 10.041], [0.021, -0.006, 10.135], [-3.13, 5.618, 9.912], [1.526, 2.744, 10.07], [-1.636, 2.804, 10.129], [0.009, 3.632, 10.705], [-1.599, 6.404, 10.784], [-3.287, 3.782, 10.56], [-6.124, 3.652, 10.797], [1.544, 6.519, 10.637], [3.056, 3.653, 10.813], [-1.57, 0.918, 10.797], [3.168, 5.554, 10.198], [0.678, 7.481, 12.064], [-4.553, 4.494, 11.761], [-1.081, 1.202, 12.666], [2.476, 4.143, 12.731], [-1.824, 5.902, 12.69], [-4.979, 2.91, 14.586], [-1.009, 7.947, 13.933], [2.901, 6.548, 13.548], [-0.142, 3.713, 13.0], [-4.101, 5.215, 13.975], [-2.408, 3.327, 13.881], [-6.82, 4.945, 14.441], [0.574, 5.781, 14.132], [-3.47, 7.604, 14.588], [-1.495, 8.53, 16.323], [2.801, 6.747, 16.056], [-4.732, 5.747, 16.336], [-0.562, 4.086, 15.836], [-3.77, 7.894, 17.217], [0.223, 6.559, 16.487], [-7.061, 5.26, 17.064], [-3.057, 3.759, 16.416], [-5.386, 3.295, 17.494], [-1.541, 2.126, 17.755], [-2.103, 5.966, 17.334], [1.625, 4.848, 17.812], [-4.25, 8.361, 19.589], [-0.042, 6.806, 19.109], [-7.368, 5.644, 19.517], [-3.26, 4.059, 19.048]]}, "structure_relaxed_in_r2scan": {"lattice_angstrom": [[6.377, 5.523, 0.0], [-7.971, 2.761, 0.0], [-1.447, 1.182, 33.496]], "species": ["Pt", "Pt", "Pt", "Pt", "Al", "Al", "Al", "Al", "Ga", "Al", "N", "N", "Ga", "Ga", "N", "N", "Al", "N", "N", "Ga", "N", "Al", "N", "Ga", "Ga", "Ga", "Ga", "N", "N", "Ga", "N", "Ga", "N", "N", "N", "Ga", "Ga", "Ga", "Ga", "Ga", "Ga", "Ga", "Ga", "N", "N", "N", "N", "N", "N", "N", "Ga", "Ga", "Ga", "Ga", "Ga", "Ga", "Ga", "N", "N", "N", "N", "N", "N", "N", "Ga", "Ga", "Ga", "Ga", "Ga", "Ga", "Ga", "N", "N", "N", "N", "N", "N", "N", "Ga", "Ga", "Ga", "Ga", "Ga", "Ga", "Ga", "N", "N", "N", "N", "N", "N", "N", "Ga", "Ga", "Ga", "Ga", "Ga", "Ga", "Ga", "N", "N", "N", "N", "N", "N", "N", "Ga", "Ga", "Ga", "Ga", "Ga", "Ga", "Ga", "N", "N", "N", "N", "N", "N", "N", "Ga", "Ga", "Ga", "Ga", "Al", "Ga", "N", "N", "N", "N", "N", "N", "N", "Al", "Al", "Al", "Al", "Al", "Al", "Al", "Pt", "Pt", "Pt", "Pt", "Al", "Al", "Al", "Al", "Al", "Al", "Al", "Al", "Pt", "Pt", "Pt", "Pt", "Al", "Al", "Al", "Al", "Al", "Al", "Al", "Al"], "cartesian_positions_angstrom": [[-0.341, 1.24, -13.09], [-1.012, 5.332, -13.775], [2.883, 3.964, -12.95], [-4.31, 2.595, -13.668], [-3.369, 4.8, -13.159], [-6.632, 2.054, -13.136], [0.373, 3.605, -12.853], [-2.777, 0.864, -12.973], [-4.714, 2.716, -10.913], [-0.068, 5.527, -10.678], [-1.622, 0.902, -9.984], [0.033, 3.675, -10.128], [-3.232, 5.57, -10.678], [6.392, 5.621, -10.781], [-6.283, 3.73, -10.098], [1.517, 6.404, -10.098], [-1.494, 2.64, -10.696], [-3.074, 3.621, -10.171], [-1.588, 6.473, -10.095], [3.138, 5.411, -10.644], [3.18, 3.641, -9.852], [1.701, 2.787, -10.604], [-1.577, 2.764, -7.471], [-3.161, 3.666, -8.169], [1.596, 6.445, -8.135], [-1.594, 6.457, -8.125], [-6.337, 3.674, -8.143], [6.408, 5.522, -7.466], [1.582, 2.74, -7.434], [3.2, 3.674, -7.967], [3.179, 5.536, -7.42], [-1.59, 0.903, -8.065], [-4.75, 2.759, -7.487], [0.003, 5.522, -7.482], [-3.153, 5.494, -7.452], [0.017, 3.678, -8.104], [-4.769, 2.761, -5.528], [-3.168, 5.507, -5.503], [-1.587, 2.764, -5.516], [0.006, 5.523, -5.52], [0.016, -0.003, -5.514], [1.588, 2.749, -5.492], [3.188, 5.531, -5.485], [-6.364, 3.672, -4.866], [3.197, 3.675, -4.872], [-3.181, 3.672, -4.866], [-1.585, 6.442, -4.868], [-1.58, 0.922, -4.87], [0.002, 3.686, -4.866], [1.591, 6.448, -4.866], [-6.377, 3.682, -2.917], [3.188, 3.682, -2.917], [-3.188, 3.682, -2.917], [-1.594, 6.443, -2.917], [-1.594, 0.92, -2.917], [0.0, 3.682, -2.917], [1.594, 6.443, -2.917], [-4.783, 2.761, -2.277], [-3.188, 5.522, -2.277], [-1.594, 2.761, -2.277], [0.0, 5.522, -2.277], [0.0, 0.0, -2.277], [1.594, 2.761, -2.277], [3.188, 5.522, -2.277], [-4.783, 2.761, -0.32], [-3.188, 5.522, -0.32], [-1.594, 2.761, -0.32], [0.0, 5.522, -0.32], [0.0, 0.0, -0.32], [1.594, 2.761, -0.32], [3.188, 5.522, -0.32], [-6.377, 3.682, 0.32], [3.188, 3.682, 0.32], [-3.188, 3.682, 0.32], [-1.594, 6.443, 0.32], [-1.594, 0.92, 0.32], [0.0, 3.682, 0.32], [1.594, 6.443, 0.32], [-6.377, 3.682, 2.277], [3.188, 3.682, 2.277], [-3.188, 3.682, 2.277], [-1.594, 6.443, 2.277], [-1.594, 0.92, 2.277], [0.0, 3.682, 2.277], [1.594, 6.443, 2.277], [-4.783, 2.761, 2.917], [-3.188, 5.522, 2.917], [-1.594, 2.761, 2.917], [0.0, 5.522, 2.917], [0.0, 0.0, 2.917], [1.594, 2.761, 2.917], [3.188, 5.522, 2.917], [-4.794, 2.766, 4.879], [-3.2, 5.539, 4.87], [-1.602, 2.758, 4.872], [-0.016, 5.521, 4.872], [-0.018, 0.013, 4.867], [1.582, 2.776, 4.868], [3.189, 5.526, 4.868], [-6.4, 3.698, 5.49], [3.173, 3.694, 5.523], [-3.189, 3.698, 5.482], [-1.606, 6.461, 5.506], [-1.605, 0.923, 5.545], [-0.016, 3.68, 5.513], [1.59, 6.43, 5.483], [1.591, 6.402, 7.426], [-6.422, 3.719, 7.436], [-1.614, 6.48, 7.46], [-3.18, 3.713, 7.426], [-1.608, 0.929, 7.525], [3.154, 3.718, 7.485], [-0.037, 3.668, 7.473], [-4.804, 2.759, 7.893], [-0.034, 5.524, 8.047], [3.181, 5.546, 8.207], [0.009, 0.014, 8.177], [-3.218, 5.558, 8.082], [1.572, 2.779, 8.139], [-1.638, 2.774, 8.139], [-4.802, 2.721, 9.753], [-0.075, 5.441, 9.986], [0.07, 0.001, 10.181], [-3.257, 5.592, 10.026], [1.54, 2.798, 10.053], [-1.667, 2.79, 10.149], [-0.022, 3.64, 10.632], [-1.638, 6.373, 10.763], [-3.358, 3.712, 10.594], [-6.194, 3.76, 10.656], [1.524, 6.464, 10.532], [3.054, 3.766, 10.733], [-1.556, 0.922, 10.806], [3.192, 5.575, 10.149], [0.963, 6.851, 12.25], [-4.683, 4.046, 11.931], [-0.948, 1.175, 12.682], [2.673, 4.051, 12.652], [-1.71, 5.873, 12.68], [-4.847, 2.826, 14.514], [-0.863, 7.911, 13.904], [3.056, 6.454, 13.599], [-0.013, 3.689, 12.92], [-4.001, 5.15, 13.954], [-2.252, 3.285, 13.922], [-6.693, 4.903, 14.424], [0.75, 5.534, 14.307], [-3.313, 7.506, 14.573], [-1.373, 8.485, 16.312], [2.904, 6.73, 16.12], [-4.642, 5.693, 16.327], [-0.47, 3.996, 16.041], [-3.663, 7.861, 17.212], [0.338, 6.497, 16.492], [-6.938, 5.173, 17.179], [-2.96, 3.715, 16.414], [-5.262, 3.227, 17.425], [-1.466, 2.081, 17.798], [-2.019, 5.952, 17.278], [1.753, 4.817, 17.801], [-4.189, 8.442, 19.572], [-0.006, 6.815, 19.068], [-7.399, 5.717, 19.574], [-3.192, 4.1, 19.034]]}}], "notes_on_the_results": {"notes": ["in cell 1 one or more of the contact's atoms have at least four N neighbours, as in their nitride, which the mixed layer's thickness can miss; the barrier is that of this reacted interface", "in cell 1 the two interfaces together hold much more N than the semiconductor's formula gives, as the search could add and remove atoms; a real contact with less N to draw on could have another barrier", "the search could add or remove atoms at the chemical potentials given, as if from a reservoir, and the interface energy includes what that gained; had the two crystals been their only source, with pure elements left over, the same cells would give 1.55 J/m², or less if those elements reacted in turn"]}, "run_times": ["structure search with the learned potential PET-MAD (164 atoms): 912 s on 16 vCPUs (AMD EPYC).", "r²SCAN relaxation in our DFT code (164 atoms): 231 s on 16 vCPUs (AMD EPYC).", "r²SCAN single point in our DFT code (164 atoms): 827 s on 16 vCPUs (AMD EPYC)."]}